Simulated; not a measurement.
{"formula": "ZrW2O8", "space_group": "P2_13", "property": "vacancy", "of": {"defect": "O vacancy", "site": ["O", "4a", 0.484, 0.484, 0.484], "charge": 0}, "method": {"name": "r²SCAN supercell, relaxed in a fixed cell", "program": "dft", "known_error": "In 25 pure metals the vacancy's energy was 0.3 eV from the measured one on average and up to 1.1 eV off, and O's in twelve oxides 0.8 eV and up to 1.9; no alloy or metallic compound was checked, and of magnetic compounds only two oxides, whose O vacancies were 0.3 and 0.9 eV too high."}, "notes": ["It is in a supercell of 88 atoms that repeats every 13.0 Å.", "In the compound the chemical potential of O is at most its element's, and wherever it is lower, the vacancy costs less by as much.", "Only the neutral defect was calculated, though in a crystal with a gap a charged one may cost less.", "An element's sites are numbered in the order in which the structure lists them.", "The values leave out spin–orbit coupling.", "The remaining notes are on the crystal's structure and ground state.", "In a wide-gap oxide of Ti, V, Nb, Ta, Mo or W, the gap in r²SCAN is typically 0 to 15% below the measured edge of absorption, by our tests."], "caution": "Some of these results are doubtful; see the notes after them.", "structure": {"cell": {"a": 9.21}, "sites": [["Zr", "4a", 0.2516, 0.2516, 0.2516], ["W", "4a", 0.5914, 0.5914, 0.5914], ["W", "4a", 0.8497, 0.8497, 0.8497], ["O", "4a", 0.484, 0.484, 0.484], ["O", "4a", 0.7409, 0.7409, 0.7409], ["O", "12b", 0.036, 0.8064, 0.8166], ["O", "12b", 0.0442, 0.3036, 0.188]], "relaxed_in": "r²SCAN", "starting_structure": "a measured one from the Crystallography Open Database"}, "values": {"formation_energy_with_its_atom_put_in_its_element_eV": 4.92, "the_same_with_no_atom_moved_eV": 6.01, "element_as": "O₂ molecules", "change_of_net_moment_muB": 2.0}, "ground_state": {"method": "r²SCAN", "program": "dft", "energy_above_hull_meV_per_atom": 47, "magnetic_order": "none"}, "notes_on_the_results": {"notes": ["Those differ slightly, which adds to the error of any difference between the runs, and can by itself fail a check.", "Of the sites that DFT relaxed, the cheapest is O1.", "Relaxing moves the nearest atom, W, by 0.65 Å outwards. The only distance that shortens by 0.4 Å or more, to under 3.6 Å, is O–W, from 2.39 to 1.85 Å.", "The crystal's gap in r²SCAN is 4.16 eV, and the vacancy leaves 2.0 electrons in it, about 3.4 eV above the valence band.", "A learned potential (PET-OMat) gave DFT its first guesses. It also pushed the atoms around this vacancy to look for other minima, and the lowest that it reached in that way led DFT to a higher form. Also relaxed: O4 from its first guess, whose vacancy moves to a neighbouring O1 site, 0.15 eV higher; O1 from a pushed guess, 0.20 eV higher (its largest move is O's 1.06 Å and its highest filled level lies about 3.4 eV above the valence band); O4 from the undistorted crystal, 0.66 eV higher (its largest move is O's 0.56 Å and its highest filled level lies about 2.7 eV above the valence band); O1 from the undistorted crystal, 0.68 eV higher. Further sites were relaxed only with that potential, which puts O2 and O3 higher, though it can misrank them.", "The remaining notes are on the crystal's structure and ground state.", "Another structure of this formula, one built by analogy with a form of ZrMo₂O₈, in space group C2/m, lies 5 meV per atom below the crystal."]}, "run_times": {"this_property": ["The learned potential PET-OMat, relaxations of a supercell with a vacancy (87 atoms, 4 defect positions): 6.5 min on 16 vCPUs (AMD EPYC).", "r²SCAN relaxation in a fixed cell, 8 runs (4 k-points): from 17 s (88 atoms, 6 steps) to 2.2 min (87 atoms, spin-polarised, 11 steps) on 16 vCPUs (AMD EPYC), summing to 7.0 min.", "r²SCAN single point, 14 runs (87 atoms, spin-polarised): from 19 s to 58 s (both of those: 4 k-points) on 16 vCPUs (AMD EPYC), summing to 8.2 min.", "r²SCAN single point, 2 runs (44 atoms): 18 s (2×2×2 k-mesh) and 23 s (16 k-points) on 4 vCPUs (AMD EPYC).", "r²SCAN single point, 2 runs (87 atoms, 4 k-points, spin-polarised): 61 to 89 s each on 16 vCPUs (AMD EPYC).", "Together these used 6.5 vCPU-hours.", "Its runs, timed or not, include those on the perfect crystal, but not any shared ones behind its element's energy."]}}